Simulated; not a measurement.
{"formula": "SiC", "space_group": "F-43m", "property": "relaxed structure and ground state", "method": {"name": "B3LYP", "program": "dft", "in_general": "The crystal is relaxed with density functional theory in a plane-wave PAW code, using B3LYP, a hybrid functional that was fitted to molecules, with a fifth of exact exchange, with spin. DFT starts from a learned potential's guess (PET-MAD or PET-OMat) where that lies near the starting structure, and from the starting structure too where the guess goes far. A few collinear magnetic orders are tried wherever a moment survives, and the relaxation keeps the starting symmetry unless such an order lowers it. All this is at 0 K, for perfectly ordered crystals, without zero-point energy, spin–orbit coupling, a Hubbard U or long-range dispersion forces. Here r²SCAN relaxes each crystal first and searches its magnetic orders. B3LYP then relaxes it again on a coarser k-mesh, and its energy is corrected to the usual mesh by the change that r²SCAN shows between the two. In HSE06, where we tested it, that leaves an error of about 2 meV per atom in an insulator, and up to 20 in a metal. Where both functionals give a crystal no moments and a gap of over 0.15 eV, and r²SCAN shows that the coarser mesh displaces its structure, that is corrected in the same way."}, "structure": {"cell": {"a": 4.375}, "sites": [["Si", "4a", 0, 0, 0], ["C", "4c", 0.25, 0.25, 0.25]], "relaxed_in": "B3LYP", "starting_structure": "a measured one from the Crystallography Open Database", "before_relaxation": {"space_group": "F-43m", "cell": {"a": 4.358}, "sites": [["Si", "4a", 0, 0, 0], ["C", "4c", 0.25, 0.25, 0.25]]}}, "values": {"volume_Å3_per_atom": 10.47, "density_g_per_cm3": 3.18, "formation_energy_eV_per_atom": -0.207, "band_gap_eV": 2.99, "least_direct_gap_eV": 6.34, "magnetic_order": "none"}, "measured": ["Measured at an unlisted temperature: a = 4.358 Å (Burdick and Owen, Journal of the American Chemical Society, 1918; COD 1011031). Cells that old were often given in kX units, and so may be 0.2% too short. The relaxed volume is 1.2% larger."], "notes_on_the_results": {"notes": ["Relaxed SiC: space group F-43m, 2 atoms in the primitive cell, 10.47 Å³ per atom, 3.18 g/cm³", "Neighbours: Si has 4 C at 1.89 Å [SiC₄ tetrahedron]. C has 4 Si at 1.89 Å. The shortest Si–Si distance is 3.09 Å.", "Formation energy: −0.207 eV per atom, from Si (space group Fd-3m) and graphite (space group P6_3/mmc).", "Magnetism: no moments.", "r²SCAN had relaxed the crystal to 10.33 Å³ per atom.", "Band gap (B3LYP): 2.99 eV, indirect, from Γ to X. The least direct gap is 6.34 eV, at X. On this structure r²SCAN's gap is 1.72 eV, and its least direct gap is 5.03 eV."]}, "run_times": {"this_calculation": ["r²SCAN single point, 4 runs (2 atoms): from 1 s (12×12×12 k-mesh) to 2 s (432 k-points, spin-polarised) on 4 vCPUs, summing to 5 s.", "r²SCAN relaxation (2 atoms, 432 k-points, 4 steps): 1 s on 4 vCPUs (Intel Xeon 6975P-C).", "B3LYP relaxation (2 atoms, 6×6×6 k-mesh, 4 steps): 5 s on 16 vCPUs (Intel Xeon).", "r²SCAN single point with band energies, 4 runs (2 atoms, 432 k-points): from 1 s (bands at 20 k-points) to 3 s (bands at 96 k-points) on 4 vCPUs, summing to 6 s.", "B3LYP single point with band energies (2 atoms, 432 k-points, bands at 1 k-point): 8 s on 16 vCPUs (Intel Xeon).", "Together these used 4.3 vCPU-minutes."]}}